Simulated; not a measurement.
{"property": "XPS core-level shifts at a defect", "host": "β-Ga₂O₃", "formula": "Ga2O3", "space_group": "C2/m", "defect": "Ca on a site of Ga next to Si on a site of Ga", "symbol": "Ca_Ga–Si_Ga(0)", "charge": 0, "series": ["Core-level shifts of Ca in β-Ga₂O₃", "Core-level shifts of Si in β-Ga₂O₃", "Core-level shifts of the host's atoms around a guest on a site of Ga next to Si on a site of Ga in β-Ga₂O₃"], "method": "Every value is calculated by DFT, and not measured, in the plane-wave PAW program VASP 6.6.1. The cell has 170 sites, on a lattice from r²SCAN in our DFT code, with one mean-value k-point, a cutoff of 410 eV, a finer grid for the density than usual and the PAW files Ca_sv, Ga_d_GW, O and Si_GW. The start is the lowest state of this charge in an earlier search of many sites, shapes and spins, in r²SCAN and HSE06. Its relaxation is in the meta-GGA r²SCAN, as a closed shell. That state's bonds, charges and core levels are used to choose at most three atoms, within 5.5 Å of the defect. On that structure, r²SCAN, the screened hybrid HSE06 and the GGA PBEsol give each one's binding energy as the difference of two total energies (ΔSCF), without and with a whole core hole. Its electron leaves the cell, the valence electrons relax, and the atoms and the other core electrons are held. The hole has no spin, and there is no spin–orbit coupling. Such an energy holds a constant of the PAW file, so only its shift is given, from a reference in the same supercell. Our own code aligns each cell with the perfect one by its far atoms' core levels, and takes out the potential of a charged defect's images, as Kumagai and Oba's point charges (Phys. Rev. B 89, 195205) in the crystal's calculated static permittivity. Bader charges are from critic2, with the smooth valence density summed in the whole density's basins, so they can differ from all-electron ones. The warm-ups start from neutral atoms' density, which in a charged cell draws a harmless warning from VASP's mixer (BRMIX).", "definitions": "A positive shift is to a higher binding energy. It's that between two peaks of one sample, with one Fermi level, in the limit of few defects. A defect that moves the Fermi level also moves all the peaks together, which isn't counted. A charged defect's own potential is counted, with no screening by free carriers or by a nearby defect of the other sign. The initial-state part is from the Kohn–Sham core level in the ground state, and the screening part is the rest, which is negative where the electrons screen the hole better than at the reference. The final state is the one that an SCF with a closed shell reached, and there are no satellites, widths or intensities. Few atoms lie beside a dilute defect, so a shift doesn't show that its peak could be seen. A small v is a vacancy.", "lab_check": "This method missed its lab check, whose mark was a mean miss of 25%. On 36 shifts of a host's atom with one or two known bonds changed, r²SCAN's mean miss was 0.63 eV, or 56% of the measured shifts' mean size (59% in HSE06 and 52% in PBEsol). Of the 34 that were measured at 0.3 eV or more, it gave 33 the right sign and 1 almost no shift, but it gave the smaller shift of Si–H in silicon the wrong sign. All are lines of O, C, Si, Ge or As, so no metal's line was checked, and none was measured at a lone defect in a bulk crystal. They are of the same bond at a surface, at an interface or in a film, where its strain, screening and charge differ. Our shift was too large in 13 of the 14 where our defect was charged (mostly O–H), and too small in 15 of the 22 where it was neutral. On 6 shifts between two forms of a guest, mostly in heavily doped or implanted samples, r²SCAN's mean miss was 2.55 eV (89%), with every sign right. Most of that miss is from two shifts in SiO₂ between forms of opposite charge, which it made about 2.5 times too large.", "known_error": "In our tests in r²SCAN, a cell about twice as large moved 35 shifts at 16 charged defects by a mean 0.02 eV (1.5% of their mean size) and at most 0.08, and 12 shifts at 6 neutral ones by a mean 0.04 eV (6%) and at most 0.15, at a deep defect in silicon. A cutoff of 600 eV with harder PAW files for the light elements moved 20 shifts by a mean 0.01 eV (0.7%). Like atoms' core levels in the perfect cells differ by up to 0.04 eV, and mostly by under 0.01, so a shift of under 0.1 eV means little. Searching 61 defects again, with three times the random moves, found a lower state at 7 of their 183 stable charges (4%).", "notes": ["In our tests on a few gas molecules, the frozen core of this PAW file for Si made Si 2p shifts about 10% larger than all-electron ΔSCF's in PySCF with bonds to F or Cl, and about 20% with bonds to O."], "lines": [{"line": "Ca 2p", "atom": "Ca1", "which": "the defect's own Ca", "neighbours_in_r²SCAN": "6 O at 2.20 to 2.30 Å", "Bader_charge_in_r²SCAN_e": 1.56, "against": "the line of Ca_Ga(-1) in the same crystal", "shift_eV": {"r²SCAN": 0.57, "HSE06": 0.58, "PBEsol": 0.55}, "agreement_between_methods": "The three methods agree on the sign. They span 0.03 eV, or 5% of their mean size.", "parts_in_r²SCAN_eV": {"initial_state": 0.55, "screening": 0.02}, "alignment_and_images_included_in_r²SCAN_eV": 0.31, "reference_sites_in_r²SCAN": [{"neighbours": "6 O at 2.16 to 2.32 Å", "Bader_charge_e": 1.55}]}, {"line": "Si 2p", "atom": "Si2", "which": "the defect's own Si", "neighbours_in_r²SCAN": "4 O at 1.61 to 1.66 Å", "Bader_charge_in_r²SCAN_e": 3.21, "against": "the line of Si_Ga(+1) in the same crystal", "shift_eV": {"r²SCAN": -0.43, "HSE06": -0.43, "PBEsol": -0.42}, "agreement_between_methods": "The three methods agree on the sign. They span 0.01 eV, or 2% of their mean size.", "parts_in_r²SCAN_eV": {"initial_state": -0.45, "screening": 0.02}, "alignment_and_images_included_in_r²SCAN_eV": -0.28, "reference_sites_in_r²SCAN": [{"neighbours": "4 O at 1.65 to 1.66 Å", "Bader_charge_e": 3.2}]}, {"line": "O 1s", "atom": "O3", "which": "the O whose bonds the defect changes most, or one of several such, which is on or near a site of its own, 1.6 Å from the nearest part of the defect", "neighbours_in_r²SCAN": "1 Si at 1.61 Å, 1 Ga at 1.85 Å and 1 Ca at 2.23 Å", "Bader_charge_in_r²SCAN_e": -1.51, "against": "the line of O on the same kind of site in the perfect crystal", "shift_eV": {"r²SCAN": 0.46, "HSE06": 0.45, "PBEsol": 0.4}, "shift_from_the_mean_line_of_all_its_sites_eV": {"r²SCAN": 0.58, "HSE06": 0.58, "PBEsol": 0.51}, "agreement_between_methods": "The three methods agree on the sign. They span 0.06 eV, or 14% of their mean size.", "parts_in_r²SCAN_eV": {"initial_state": -0.06, "screening": 0.52}, "alignment_and_images_included_in_r²SCAN_eV": 0.02, "reference_sites_in_r²SCAN": [{"share": 0.33, "neighbours": "4 Ga at 1.87 to 2.08 Å", "Bader_charge_e": -1.31, "shift_from_the_mean_eV": 0.1}, {"is_this_atom's": true, "share": 0.33, "neighbours": "3 Ga at 1.84 to 1.94 Å", "Bader_charge_e": -1.3, "shift_from_the_mean_eV": 0.12}, {"share": 0.33, "neighbours": "3 Ga at 1.84 to 1.94 Å", "Bader_charge_e": -1.3, "shift_from_the_mean_eV": -0.22}]}], "structure_in_r²SCAN": {"shape": "One Ca lies on a 6-fold site of Ga, with 6 O at 2.20 to 2.30 Å. One Si lies on a 4-fold site of Ga, with 4 O at 1.61 to 1.66 Å. Those two atoms are 3.40 Å apart. The site of Ga that holds Ca is of kind 2 of 2, which has 6 O at 1.94 to 2.07 Å in the perfect crystal. The site of Ga that holds Si is of kind 1 of 2, which has 4 O at 1.84 to 1.87 Å in the perfect crystal.", "largest_force_eV_per_Å": 0.03, "triplet_above_the_closed_shell_at_this_structure_and_k_point_eV": 3.62, "nearest_and_most_shifted_atoms": {"columns": "atom, x, y and z (Å from the defect's middle), Bader charge (e), and initial-state shift (eV; Ca 2p, Ga 2p, O 1s and Si 2p) from its own site in the perfect crystal, or for one of the defect's own atoms from its reference", "rows": ["Ca1 1.480 0.780 0.298 +1.56 +0.55", "Si2 -1.480 -0.780 -0.298 +3.21 -0.45", "O3 -0.710 0.617 -0.066 -1.51 -0.06", "O4 -1.876 -0.793 -1.900 -1.50 +0.45", "O5 -0.522 -2.101 -0.026 -1.48 +0.50", "O6 -2.655 -0.811 0.879 -1.50 +0.17", "O7 2.011 2.544 -0.902 -1.33 -0.83", "O8 2.018 -0.990 -0.898 -1.32 -0.78", "O9 3.573 0.773 1.177 -1.32 -0.62", "O10 1.393 2.470 1.854 -1.32 -0.54", "O11 1.393 -0.926 1.843 -1.32 -0.48", "Ga12 -1.396 -3.756 -0.253 +1.91 +0.29", "Ga13 -1.479 2.286 -0.276 +1.92 +0.21", "Ga14 1.573 -2.283 0.389 +1.99 -0.02", "Ga15 1.538 3.854 0.381 +2.00 -0.25", "O16 -4.258 -2.274 -0.802 -1.30 +0.00", "Ga17 -1.462 0.782 -3.182 +2.00 +0.34"]}, "references": {"Ca_Ga(-1)": "One Ca lies on a 6-fold site of Ga, with 6 O at 2.16 to 2.32 Å. The site of Ga that holds Ca is of kind 2 of 2, which has 6 O at 1.94 to 2.07 Å in the perfect crystal.", "Si_Ga(+1)": "One Si lies on a 4-fold site of Ga, with 4 O at 1.65 to 1.66 Å. The site of Ga that holds Si is of kind 1 of 2, which has 4 O at 1.84 to 1.87 Å in the perfect crystal."}, "primitive_cell_Å": ["0.0000 3.0398 0.0000", "-1.3888 0.0000 5.6410", "6.1283 -1.5199 0.0022"], "supercell_matrix": [[-2, -2, -1], [-4, 1, 0], [1, -1, -2]], "nearest_image_Å": 12.6}, "run_times": ["r²SCAN relaxation in VASP, with core levels and a triplet's single point, 3 runs (170 atoms): 1,905 to 2,406 s each on 16 vCPUs (AMD EPYC, Intel Xeon).", "r²SCAN relaxation of the perfect cell in VASP, with core levels (170 atoms): 1,010 s on 16 vCPUs (AMD EPYC).", "r²SCAN single point in VASP, and its Bader charges in critic2, 4 runs (170 atoms): 468 to 847 s each on 16 vCPUs (AMD EPYC).", "r²SCAN single points without a core hole and with each, in VASP, from a semilocal warm-up, 4 runs (170 atoms): 704 to 1,774 s each on 16 vCPUs (AMD EPYC).", "HSE06 single point without a core hole, in VASP, from a semilocal warm-up, 4 runs (170 atoms): 2,111 to 4,047 s each on 16 vCPUs (AMD EPYC, Intel Xeon).", "HSE06 single point with a core hole, in VASP, from a semilocal warm-up, 8 runs (170 atoms): 1,899 to 4,408 s each on 16 vCPUs (AMD EPYC, Intel Xeon).", "PBEsol single points without a core hole and with each, in VASP, from a semilocal warm-up, 4 runs (170 atoms): 570 to 1,255 s each on 16 vCPUs (AMD EPYC, Intel Xeon).", "PBEsol single point without a core hole, in VASP, from a semilocal warm-up (170 atoms): 371 s on 16 vCPUs (AMD EPYC)."]}